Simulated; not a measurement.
{"formula": "MnPt5Ge", "space_group": "P4/mmm", "property": "orbital make-up of the electronic states", "method": {"name": "r²SCAN, with Löwdin's projections of the states", "program": "our DFT code", "known_error": "In our tests on 61 crystals, our DFT code and VASP agreed within 0.05 eV on a centre and 1 point on a share nine times in ten, but another choice of orbitals often changes a share by 10 to 60% of itself, and typically moves a centre by 0.1 eV, or by 0.3 for an early metal's d and 0.7 for a metal's p."}, "notes": ["Our DFT code projects the states on free atoms' orbitals, made orthogonal by Löwdin's method, and our own script averages over energy, so counts and shares are approximate.", "A shell's centre is the mean energy of the middle 80% of its filled states, over all its element's atoms, and its marks are the means around their 10% and 90% points. Its count includes its share of the bonds, so a formally empty shell has one too.", "Energies are from the Fermi level, and states are counted down to −12 eV, or −17 for Ge 4s and Ge 4p. A shell may have gaps between its marks, so its centre is a mean and needn't be a level. Weight in a distant band can pull a mark far out, and the centre too.", "Densities of states are of both spins, and are converged to about 5%, except beside narrow peaks and in dips. Those at the Fermi level are averaged over about 0.1 eV, so beside a steep edge they take in its tail.", "The rest of the states lies in shells that aren't named, such as most elements' outer s, or in no orbital, as between the atoms. Most metals' empty p shells aren't projected on, so their neighbours' counts and shares take in part of that weight.", "These states are calculated without spin–orbit coupling, which would split Pt 5d.", "The remaining notes are on the crystal's structure and ground state.", "r²SCAN can give a metal moments that are too large, or that the real one lacks, and can choose the wrong order."], "structure": {"cell": {"a": 3.921, "c": 7.151}, "sites": [["Mn", "1a", 0, 0, 0], ["Pt", "1c", 0.5, 0.5, 0], ["Pt", "4i", 0, 0.5, 0.2776], ["Ge", "1d", 0.5, 0.5, 0.5]], "relaxed_in": "r²SCAN", "starting_structure": "a calculated one, made by putting other elements into a structure from the Materials Project or the Crystallography Open Database and relaxing it with the learned potential PET-OMat"}, "values": {"filled_shells": {"Mn 3d": {"electrons_per_atom": 5.5, "centre_eV": -2.81, "lower_mark_eV": -5.0, "upper_mark_eV": -0.9}, "Pt 5d": {"electrons_per_atom": 9.0, "centre_eV": -3.24, "lower_mark_eV": -5.7, "upper_mark_eV": -0.9}, "Ge 4s": {"electrons_per_atom": 1.4, "centre_eV": -9.83, "lower_mark_eV": -11.4, "upper_mark_eV": -3.2}, "Ge 4p": {"electrons_per_atom": 2.8, "centre_eV": -4.7, "lower_mark_eV": -7.2, "upper_mark_eV": -1.1}}, "states_at_the_fermi_level_per_eV_per_atom": 0.54, "mean_states_per_eV_per_atom_in_ranges_from_the_fermi_level": {"−1.5 to 0 eV": 1.04, "−0.3 to 0 eV": 0.64, "0 to 0.3 eV": 0.43, "0 to 1.5 eV": 0.27}, "shares_at_the_fermi_level_percent": {"Pt 5d": 72, "Mn 3d": 6, "Ge 4p": 6, "Ge 4s": 1, "the rest": 14}, "states_at_the_fermi_level_per_eV_per_atom_of_its_element": {"Mn 3d": 0.24, "Pt 5d": 0.55, "Ge 4s": 0.049, "Ge 4p": 0.23}}, "ground_state": {"method": "r²SCAN", "program": "our DFT code", "energy_above_hull_meV_per_atom": 0, "magnetic_order": "ferromagnetic"}, "notes_on_the_results": {"notes": ["Within 1.5 eV of the Fermi level the density of states, per eV and atom and averaged over about 0.1 eV, is highest (1.49) at the lower end of that range. Within 1.5 eV of the Fermi level it is lowest (0.12) at +0.95 eV."]}, "run_times": {"this_property": ["Our DFT code, r²SCAN single point with density of states (7 atoms, 405 k-points, 2,601-point k-mesh for the density of states, spin-polarised): 25 s on 16 vCPUs (AMD EPYC)."]}}